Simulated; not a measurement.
{"formula": "BaBiBS4", "space_group": "C2/m", "property": "point defect", "of": {"defect": "Bi vacancy"}, "method": {"name": "r²SCAN supercell at one k-point, searched from several starting structures in PBEsol, corrected for its size, and set against HSE06's band edges", "program": "VASP 6.6.1, with our DFT code for the band edges and the permittivity, and pydefect 0.10.1 for the correction", "known_error": "This sort of defect wasn't checked systematically, but donors' levels deeper than 0.1 eV were 0.4 eV from measured ones on average, and anion vacancies' 0.6 eV; formation energies were 0.5 eV off for Schottky and Frenkel pairs, nearly all in halides, and a like calculation of neutral oxygen vacancies was 0.8 eV off."}, "notes": ["Charges from +3 to −3 were calculated, in a supercell of 56 atoms whose images lie 9.9 Å apart. There, at one mean-value k-point, away from Γ, VASP relaxed 47 defect structures with PBEsol, and then, with r²SCAN, the best at each charge that the defect held. A relaxation stops, often at its first step in the second functional, once it is predicted to gain under 4 meV more in the first or 8 meV in the second, and that gain is counted. One that runs out of steps may have up to 50 meV left. The size correction (after Kumagai and Oba) uses a static permittivity taken as 8 to over 200 by axis. In our DFT code's perturbation theory with r²SCAN a polar vibration is too near zero in frequency to fix the permittivity, and that vibration is taken as real and very soft.", "The band edges are HSE06's, by our DFT code, 2.8 eV apart. Aligned by the mean electrostatic potential, HSE06's valence-band top lies 0.34 eV below r²SCAN's, and its conduction-band bottom 0.11 eV above r²SCAN's, whose gap is 2.34 eV with the supercell's settings. These values leave out spin–orbit coupling, which narrows the ground state's gap by 0.31 eV. Unless it is said below, a deep level stays put while those edges move, so its depth changes by that edge's shift.", "Only the nearest neighbours are listed, so longer bonds may be left out.", "The remaining notes are on the crystal's structure and ground state.", "Without spin–orbit coupling, the gap in r²SCAN of a compound of Pb, Bi or Po can be far wider than the real one, as it is in PbTe and Bi₂Te₃.", "With spin–orbit coupling a gap in r²SCAN is usually too narrow, so it needn't be nearer the real one than the gap without."], "caution": "Some of these results are doubtful; see the notes after them.", "values": {"stable_charges": null, "transition_levels": null, "formation_energy_with_fermi_level_at_valence_band_top_eV": null, "formation_energy_with_fermi_level_in_mid_gap_eV": null}, "structure": {"cell": {"a": 15.173, "b": 6.269, "c": 7.676, "beta": 101.29}, "sites": [["Ba", "4i", 0.1805, 0, 0.1905], ["Bi", "4i", 0.4515, 0, 0.2419], ["B", "4i", 0.1041, 0, 0.656], ["S", "4i", 0.0348, 0, 0.82], ["S", "4i", 0.3397, 0, 0.9546], ["S", "8j", 0.1395, 0.2477, 0.5708]], "relaxed_in": "r²SCAN", "starting_structure": "a measured one from the Crystallography Open Database"}, "ground_state": {"method": "r²SCAN", "program": "our DFT code", "energy_above_hull_meV_per_atom": 0, "magnetic_order": "none"}, "notes_on_the_results": {"notes": ["The defect's levels aren't settled, since at a charge of +3 the whole cell rearranged. Started from the same rearrangement, the perfect supercell gains nothing that matters in PBEsol, so the rearrangement is the defect's own, and reaches too far for this cell.", "The study goes on without counting those runs of the defect, so none of the numbers below is settled. That leaves no calculated state at a charge of +3, though one there may be stable. It may lie far lower, so any formation energy below may be far too high, and any charge beyond those that were calculated is a guess. As the Fermi level rises through the gap, the defect's charge goes from +1 to −1, then −3. (+1/−1) lies 1.18 eV above the valence-band top and 1.61 eV below the conduction-band bottom. It takes more than one electron at once (negative U), and there the charge 0 lies 0.37 eV higher. (−1/−3) lies 1.19 eV above the valence-band top and 1.60 eV below the conduction-band bottom. It takes more than one electron at once (negative U), and there the charge −2 lies 0.24 eV higher with its hole self-trapped (and its self-interaction taken out).", "At a charge of −3, its 3 nearest S (at first 2.51 to 2.69 Å away) move about 0.1 Å outwards. At a charge of −1, one S atom nearby moves 1.1 Å, and then has 1 B at 1.82 Å and 1 S at 2.08 Å, while 2 other S atoms move 0.7 to 0.9 Å. At a charge of +1, one S atom nearby moves 2.5 Å, into the empty site, and then has 2 S at 2.09 to 2.22 Å.", "Formation energy, not settled: 0.58 eV with the Fermi level in mid-gap (0.03 eV at the valence-band top and −3.60 eV at the conduction-band bottom), under the conditions of growth that favour the defect most, with a chemical potential, counted from the element at 0 K, of −1.13 eV for Bi, in equilibrium with solid Ba₂BS₆ and solid BaB₂S₆ (structure by analogy). Under the conditions that favour it least, it costs 1.13 eV more. Where the energy is below zero, the defect would form until it had moved the Fermi level.", "At a charge of 0 the defect can capture a hole from the valence-band top, which frees 1.55 eV. Its luminescence isn't settled, since its levels aren't, so these numbers are only for information. The atoms then rearrange, by 19.5 amu^½ Å in mass-weighted distance, and give 1.41 eV to phonons, so the emission peaks at 0.14 eV. Of that relaxation, 0.19 eV is the correction for the cell's size, mostly for the ions' polarisation beyond it. The motion and its forces are only those within the cell. An atom moves by 1.5 Å or more, so that distance is too long if a like site lies nearer. By the forces that set off that motion, the phonons' mean energy is 8 meV, and so the Huang–Rhys factor is 182. That makes the band 0.25 eV wide at half its height in the cold, and 0.64 eV at 300 K. The two states' parabolas cross 0.00 eV up, which is the classical barrier to capture without light. Any error in HSE06's gap passes into these energies. This capture is at the level (+1/0), 1.55 eV above the valence-band top and 1.23 eV below the conduction-band bottom. That isn't among the levels above, since the state at a charge of 0 misses being stable by 0.37 eV where it comes nearest. In that state, with one unpaired electron and 87% of the atoms' spin on four S, one S atom nearby moves 1.1 Å towards the site, and then has 1 B at 1.88 Å and 1 S at 2.02 Å, while 3 other S atoms move 0.6 to 0.9 Å.", "At a charge of +3 at least one starting structure didn't settle, or rearranged the whole cell, and is left out. At a charge of −1 or above, the vacancy's holes can bond the anions around it in many ways. So further starting structures brought those anions together, or moved one towards the empty site. The most promising new structures, if any, were also relaxed in r²SCAN, and count where it finds them clearly lower. A still lower one isn't ruled out. Not every starting structure settled in the search for a distortion that traps a hole at a charge of −3, so a lower state at a charge of −2 may have been missed.", "These further numbers aren't settled. A state at a charge of +3 isn't counted, since the whole cell rearranged. If it is counted, then by r²SCAN's own states, at +3, +2, +1, 0, −1, −2 and −3, without the trapped one, (+3/+1) lies 0.35 eV above the valence-band top."]}, "run_times": {"this_property": ["Our DFT code, r²SCAN single point (14 atoms, 30 k-points): 9 s on 4 vCPUs (AMD EPYC).", "Our DFT code, HSE06 single point with band energies (14 atoms, 30 k-points, bands at 5 k-points): 3.0 min on 16 vCPUs (AMD EPYC).", "Our DFT code, r²SCAN single point with band energies (14 atoms, 64 k-points, bands at 4 k-points): 15 s on 4 vCPUs (AMD EPYC).", "Our DFT code, r²SCAN DFPT Γ-point phonons, permittivity and Born charges with their ground state (14 atoms, 48 k-points, further k-points of its own for the field's response): 59 s on 16 vCPUs (AMD EPYC).", "Our DFT code, r²SCAN DFPT Γ-point phonons with their ground state (14 atoms, 192 k-points): 82 s on 16 vCPUs (AMD EPYC).", "pydefect, finite-size charge corrections, 62 runs: 3 to 13 s each on 4 vCPUs (AMD EPYC), summing to 5.4 min.", "Its runs, timed or not, include those on the perfect crystal, and any on an element, but not those behind its hull of competing phases."]}}